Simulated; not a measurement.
{"formula": "MgRu2Sn2", "space_group": "P4/mbm", "property": "Mössbauer parameters", "of": {"nucleus": "99Ru"}, "method": {"name": "r²SCAN", "program": "dft", "known_error": "In our tests its isomer shifts missed 11 measured ones by 0.06 mm/s on average, of a range of 1.9."}, "notes": ["The parameters are for atoms at rest. Velocities are for the γ ray of 89.4 keV. The coupling is eQVzz, for the excited level's tabulated quadrupole moment Q of +231 mb (Stone, IAEA, INDC(NDS)-0833, 2021).", "The isomer shift is against Ru metal, from the density at the nucleus by a straight line that is fitted to the measured shifts of 11 sites. Four of those are complex ions, which we calculated in salts of our own choice. We haven't compared this nucleus's calculated couplings with measured ones.", "Spin–orbit coupling is left out, which can move the gradients at and beside Sn. In our tests it moved some heavy elements' by next to nothing, and Bi's in Bi₂Se₃ by over half."], "values": {"sites": {"Ru": {"isomer_shift_mm_per_s": -0.65, "quadrupole_coupling_mm_per_s": -0.18, "Vzz_1e21_V_per_m2": -2.35, "asymmetry": 0.66, "Vzz_axis": "at right angles to c"}}}, "structure": {"cell": {"a": 7.453, "c": 3.208}, "sites": [["Mg", "2a", 0, 0, 0], ["Ru", "4g", 0.1437, 0.6437, 0], ["Sn", "4h", 0.3463, 0.8463, 0.5]], "relaxed_in": "r²SCAN", "starting_structure": "a calculated one from the Alexandria database"}, "ground_state": {"method": "r²SCAN", "program": "dft", "energy_above_hull_meV_per_atom": 52, "magnetic_order": "none"}, "notes_on_the_results": {"notes": ["By Löwdin's projections, Ru's d orbitals hold 7.79 electrons, and dxy + dx²−y² − (dxz + dyz)/2 − dz² is +0.05, with z along the axis of Vzz. These counts move charge from anions to cations, so they compare only between sites with like neighbours, and to about 0.03 electron. A positive imbalance makes Vzz more positive, but uneven p orbitals, which aren't counted, often outweigh it."]}, "run_times": {"this_property": ["r²SCAN single point with electric field gradients (10 atoms, 2,176 k-points): 21 s on 16 vCPUs (AMD EPYC).", "r²SCAN single point with electric field gradients (10 atoms, 1,078 k-points): 32 s on 4 vCPUs (AMD EPYC).", "r²SCAN single point (10 atoms, 500 k-points): 29 s on 4 vCPUs (AMD EPYC).", "Together these used 9.7 vCPU-minutes."]}}